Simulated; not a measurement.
{"film": "amorphous Ga–Zn oxide (Ga:Zn = 1:1)", "defect": "two H in an oxygen vacancy", "method": "Plane-wave PAW DFT in VASP 6.6.1, with the potentials In_d, Ga_d_GW, Zn, O and H, at 450 eV, in a periodic amorphous cell of about 72 metal atoms, made self-consistent at the one k-point (¼, ¼, ¼). Each run begins with a rough one in PBEsol, which in a charged cell gives a BRMIX warning, as it starts from neutral atoms. Every run is a single point at a structure that r²SCAN relaxed in our DFT code, in a cell that a learned potential had quenched. A defect's structure is a minimum from a search about one site. It needn't be the lowest there, nor its charge the stable one. The cell has one defect for about 100 O, and a uniform background cancels any charge. Its O are matched to the perfect film's by the least movement, which also names any vacant site, and a distance from the defect is from the nearest of that site and its H. r²SCAN and LAK are meta-GGAs, and HSE06 is a screened hybrid. A quadrupole coupling, as NMR sees it, is C_Q = eQV_zz/h, where V_zz is the largest principal value in size of the electric field gradient at the nucleus, with the atoms at rest and no spin. η is that tensor's asymmetry, from 0 to 1, and near 1 the sign of C_Q means little. Q is 2.85783 for ²H, −25.58 for ¹⁷O, 772 for ¹¹⁵In, 107 for ⁷¹Ga and 122 for ⁶⁷Zn, in mb (Pyykkö, Mol. Phys. 116, 1328, 2018), the last good to 8%. The cores are frozen, so their polarisation is left out. The atoms described are any H, any hydroxyl's O, the nearest metal to any H on metal and, where electrons are trapped, the nearby metal or pair of metals whose spheres gain most s electrons in r²SCAN. Beside an H, those must also match the metals that hold the electrons in our DFT code. If that leaves no O or no metal, the most changed one is added, which is that within 4 Å whose 1s level the defect moves most, up or down. In, Ga and Zn count as bonded to O within 2.65, 2.35 and 2.5 Å, and to H within 2.45, 2.2 and 2.25, and H to O within 1.3.", "film's_making": "The film is modelled by 8 cubic, periodic and stoichiometric cells of 162 atoms, with no surface and no hydrogen of their own. A learned potential cooled each from a melt, at 10 K/ps from 1,900 to 700 K, at no pressure. r²SCAN relaxed the cells to zero pressure, though a cube keeps a shear stress of about 1 GPa, and aged them: it put a vacancy (neutral, and +2) or a proton at each O, or a hydride beside each metal atom, relaxed, undid that and relaxed again, and kept any form that was over 0.04 eV lower with no O–O or metal–metal bond. A wider search can still find lower ones. A sputtered or ALD film isn't made so, and its structure may differ.", "known_errors": "Against PySCF's r²SCAN with all electrons in 11 small molecules, the gradients at In, Ga and Zn were on average 10 to 12% too small with the usual potentials, and 2 to 4% with semicore ones, which free the next s and p shells. With either they were about 4% too small at O, and 3% too large at H. In four cells of amorphous InGaZnO₄, semicore potentials raised In's by 10%, Ga's by 9% and Zn's by 4%. No value here is corrected for that. In five defects' cells with the usual potentials, a cutoff of 600 eV or four k-points moved an element's in r²SCAN by under 1% on average. No larger cell was tried, and no second code has repeated a film.", "lab_check": "Against seven measured couplings of Zn, Ga and O in crystalline oxides and hydroxides, r²SCAN's median miss was 20%, which misses our bar of 15%, LAK's 20% and HSE06's 18%. r²SCAN's were 20 to 26% too small at three Ga, 43% at the one Zn, and up to 17% too large at three O. With semicore potentials, which we tried afterwards, its median miss was 18%. We found none at In or H, or in a film.", "series": "Quadrupole couplings: pairs of H in oxygen vacancies in amorphous Ga–Zn oxide (Ga:Zn = 1:1)", "cell": {"name": "cell 1, site 138", "atoms_with_no_defect": "Ga36 Zn36 O90", "side_Å": 12.61, "film's_density_g/cm³": 5.17}, "charge": "+2", "hydrogen_is": "one H on metal and a hydroxyl", "metals_about_the_vacant_site_in_the_perfect_film": "Ga2Zn2", "atoms_within_4_Å_of_the_defect_or_described_below,_by_their_numbers_in_this_cell,_xyz_in_Å": "the vacant site: 0.40 -0.01 0.09; H 161: 0.00 0.00 0.00; H 162: -3.49 0.48 0.93; O 117: -2.84 0.49 0.20; Ga 13: -1.11 0.53 0.96; O 132: -4.79 1.01 2.53; Ga 18: -3.84 1.62 -1.14; O 113: -5.41 1.27 -0.32; Zn 65: 0.80 -1.28 2.30; O 123: 2.25 1.91 0.11; O 136: -0.95 -0.53 2.51; Ga 15: -6.03 1.72 1.37; Zn 39: 3.21 0.19 0.73; O 74: -0.83 -2.76 -0.51; Zn 63: -0.22 -2.02 -2.13; O 100: -1.04 2.24 1.61; Ga 23: 1.30 2.45 -1.36; O 87: -0.49 2.62 -1.51; Ga 31: -5.07 -0.61 3.35; O 99: 2.39 -0.19 2.50; O 89: -5.01 -2.04 2.17; O 76: -3.38 3.33 -0.57; O 114: -0.73 -0.61 -3.29; O 135: 1.40 -2.98 1.63; O 98: 3.71 -0.49 -1.21; Zn 70: -1.47 3.38 0.02; Zn 59: -4.12 2.43 3.95; O 126: 1.53 1.50 -3.04; O 148: -6.20 -1.51 -0.56; O 146: -3.21 0.82 -2.73; O 95: -3.60 -0.52 4.48; Ga 0: -2.01 -1.21 3.88; Zn 56: -4.03 4.20 1.05; O 85: -3.36 -1.98 -2.02; Ga 20: 5.68 0.19 -0.78; O 150: -5.76 3.48 1.84", "nuclei": [{"nucleus": "²H of atom 161", "is": "an H on metal", "neighbours_(and_how_many_O_each_metal_has)": "Ga at 1.56 Å (3 O); nearest O at 2.74 and 2.89 Å", "C_Q_MHz": {"r²SCAN": 0.076, "LAK": 0.079, "HSE06": 0.076}, "η": {"r²SCAN": 0.04, "LAK": 0.05, "HSE06": 0.04}}, {"nucleus": "²H of atom 162", "is": "a hydroxyl's H", "neighbours_(and_how_many_O_each_metal_has)": "nearest O at 0.976 and 2.13 Å; its O has Ga at 1.90 Å (3 O), Ga at 2.02 Å (5 O)", "C_Q_MHz": {"r²SCAN": 0.265, "LAK": 0.265, "HSE06": 0.267}, "η": {"r²SCAN": 0.11, "LAK": 0.11, "HSE06": 0.11}}, {"nucleus": "¹⁷O of atom 117", "is": "a hydroxyl's O", "neighbours_(and_how_many_O_each_metal_has)": "Ga at 1.90 Å (3 O), Ga at 2.02 Å (5 O); H at 0.976 Å", "from_the_defect_Å": 0.98, "in_the_perfect_film": "Ga at 1.81 Å (4 O), Ga at 1.84 Å (4 O), Zn at 2.16 Å (4 O)", "moved_from_there_Å": 0.85, "in_the_perfect_film_in_r²SCAN": {"C_Q_MHz": 4.68, "η": 0.61}, "C_Q_MHz": {"r²SCAN": 7.15, "LAK": 6.94, "HSE06": 7.29}, "η": {"r²SCAN": 0.67, "LAK": 0.78, "HSE06": 0.65}}, {"nucleus": "⁷¹Ga of atom 13", "is": "the nearest metal to an H on metal", "neighbours": "O at 1.83, 1.88 and 1.90 Å; H at 1.56 Å; nearest metal Zn at 2.95 Å", "from_the_defect_Å": 1.56, "in_the_perfect_film": "O at 1.81, 1.81, 1.84 and 1.96 Å; nearest metal Zn at 2.79 Å", "moved_from_there_Å": 0.14, "in_the_perfect_film_in_r²SCAN": {"C_Q_MHz": 24.6, "η": 0.72}, "C_Q_MHz": {"r²SCAN": -26.2, "LAK": -25.8, "HSE06": -26.7}, "η": {"r²SCAN": 0.08, "LAK": 0.08, "HSE06": 0.07}}], "other_atoms_within_4_Å": {"columns": "the atom (and its neighbours), its distance from the defect in Å, C_Q in MHz in the perfect film in r²SCAN, the same here in r²SCAN, LAK and HSE06, and η here in r²SCAN", "rows": ["O 132 (Ga2Zn) 2.13 4.92 4.08 3.83 4.22 0.27", "Ga 18 (5 O, was 4 O) 2.39 11.9 18.7 19.3 19.5 0.28", "O 113 (Ga3) 2.42 5.28 5.09 4.74 5.30 0.45", "Zn 65 (3 O, was 4 O) 2.58 29.2 51.4 52.3 51.7 0.15", "O 123 (Ga2Zn) 2.66 6.08 6.16 5.78 6.35 0.51", "O 136 (Ga2Zn) 2.74 5.73 5.83 5.45 6.02 0.35", "Ga 15 (4 O) 2.86 -16.4 -16.9 -17.0 -17.8 0.74", "Zn 39 (4 O, was 5 O) 2.90 15.8 -15.0 -15.3 -15.7 0.98", "O 74 (GaZn2) 2.93 5.72 5.23 4.93 5.34 0.26", "Zn 63 (3 O, was 4 O) 2.94 26.1 46.9 47.3 47.4 0.53", "O 100 (Ga2Zn) 2.95 4.98 5.38 4.94 5.64 0.65", "Ga 23 (4 O) 3.00 -19.9 -25.4 -25.4 -26.5 0.16", "O 87 (GaZn2) 3.06 -4.60 4.24 3.98 4.34 0.30", "Ga 31 (4 O) 3.09 -14.0 -13.6 -13.6 -14.0 0.51", "O 99 (Zn4) 3.14 1.50 1.74 1.67 1.76 0.20", "O 89 (Ga3) 3.19 5.90 5.83 5.38 6.07 0.07", "O 76 (GaZn3, was GaZn2) 3.22 -4.22 2.86 -2.70 3.00 0.98", "O 114 (Ga2Zn) 3.43 6.06 6.88 6.44 7.08 0.51", "O 135 (GaZn3) 3.50 -1.87 1.97 1.98 2.02 0.14", "O 98 (Ga2Zn2) 3.59 -3.47 -3.17 -2.98 -3.29 0.47", "Zn 70 (4 O) 3.65 -18.1 -10.6 -10.6 -11.0 0.41", "Zn 59 (4 O) 3.65 29.1 -29.5 -30.0 -30.6 0.79", "O 126 (Ga3Zn, was Ga2Zn) 3.66 -5.19 -4.18 -3.98 -4.35 0.24", "O 148 (Ga2Zn) 3.67 5.44 5.39 5.03 5.57 0.45", "O 146 (Ga3) 3.68 5.40 5.53 5.10 5.78 0.60", "O 95 (Ga2Zn) 3.69 6.65 6.61 6.27 6.76 0.36", "Ga 0 (4 O) 3.71 12.6 11.7 11.5 12.2 0.94", "Zn 56 (4 O) 3.76 30.2 27.6 28.2 28.5 0.94", "O 85 (Ga2Zn) 3.84 6.50 6.71 6.29 6.86 0.38", "Ga 20 (5 O) 3.85 -11.3 9.4 9.5 9.7 0.99", "O 150 (Ga2Zn2) 3.87 2.09 -2.16 -2.04 -2.27 0.75"]}, "run_times": ["r²SCAN ground state, with core levels and field gradients, in VASP, 2 runs (162 to 163 atoms): 628 to 800 s each on 16 vCPUs (AMD EPYC).", "LAK ground state, with core levels and field gradients, in VASP (163 atoms): 1,068 s on 16 vCPUs (AMD EPYC).", "HSE06 ground state, with core levels and field gradients, in VASP (163 atoms): 2,864 s on 16 vCPUs (Intel Xeon)."]}